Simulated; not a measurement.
{"formula": "TeSe3O", "space_group": "P1", "property": "point defect", "of": {"defect": "F on O's site", "site": ["O", "1a", 0.7718, 0.6078, 0.887]}, "method": {"name": "HSE06 supercell at one k-point, with the atoms held where r²SCAN+rVV10 left them after a search in PBEsol, and corrected for its size", "program": "VASP 6.6.1, with our DFT code for the band gap and the permittivities, and pydefect 0.10.1 for the correction", "known_error": "Twenty donors' levels were 0.13 eV from measured ones on average, but the eight deeper than 0.1 eV were 0.3 off and the worst 1.2."}, "notes": ["Charges from +1 to −3 were calculated, in a supercell of 50 atoms whose images lie 11.1 Å apart. There, at one mean-value k-point, away from Γ, VASP relaxed 19 defect structures with PBEsol, and then, with r²SCAN+rVV10, the best at each charge that the defect held. A relaxation stops, often at its first step in the second functional, once it is predicted to gain under 4 meV more in the first or 8 meV in the second, and that gain is counted. One that runs out of steps may have up to 50 meV left. The size correction (after Kumagai and Oba) uses a static permittivity of 11 to 33 by axis. Of two sites it is on the one that is lowest at a charge of +1, by 0.48 eV in PBEsol. Its other charges were started only there, and on another site its levels may differ.", "A charge more negative than −1 would be unusual for this defect, and isn't counted. Its last electrons may be trapped on the host's atoms beside it.", "Only the nearest neighbours are listed, so longer bonds may be left out.", "The remaining notes are on the crystal's structure and ground state.", "The gap in r²SCAN+rVV10 is typically 20 to 30% too narrow, by our tests.", "With spin–orbit coupling a gap in r²SCAN+rVV10 is usually too narrow, so it needn't be nearer the real one than the gap without."], "caution": "Some of these results are doubtful; see the notes after them.", "values": {"host_band_gap_eV": 1.84, "stable_charges": [1, -1], "further_charges_may_be_stable": true, "transition_levels": [{"charges": "+1/-1", "above_valence_band_eV": 1.12, "below_conduction_band_eV": 0.72}]}, "structure": {"cell": {"a": 4.292, "b": 6.213, "c": 9.954, "alpha": 101.27, "beta": 98.02, "gamma": 95.71}, "sites": [["Te", "1a", 0, 0, 0], ["Te", "1a", 0.3267, 0.5529, 0.8576], ["Se", "1a", 0.1193, 0.5622, 0.3597], ["Se", "1a", 0.2708, 0.9002, 0.7171], ["Se", "1a", 0.2645, 0.2219, 0.4055], ["Se", "1a", 0.4219, 0.3339, 0.0748], ["Se", "1a", 0.8498, 0.7148, 0.5411], ["Se", "1a", 0.8767, 0.9728, 0.251], ["O", "1a", 0.3326, 0.8015, 0.0154], ["O", "1a", 0.7718, 0.6078, 0.887]], "relaxed_in": "r²SCAN+rVV10", "starting_structure": "a calculated one from the Alexandria database"}, "ground_state": {"method": "r²SCAN+rVV10", "program": "our DFT code", "energy_above_hull_meV_per_atom": 111, "magnetic_order": "none"}, "notes_on_the_results": {"notes": ["VASP then ran HSE06 on five of the defect's structures and on the perfect cell, with the atoms held. Those are the states that were stable in r²SCAN or might become so, and the hybrid hasn't tested any other charge. The valence-band top is the perfect cell's highest level, moved by r²SCAN's step from its k-point to the true top, and the gap of 1.8 eV is HSE06's by our DFT code. These values leave out spin–orbit coupling, which narrows the ground state's gap by 0.12 eV.", "The study in r²SCAN has these doubts. At a charge of −3, but for the move of the conduction-band bottom to HSE06's, electrons are bound hardly more deeply than in the perfect crystal, if at all, and may lie on the host. So that charge isn't counted. Whether a charge more negative than −1 is stable isn't known, since that turns on an energy that this method can't give. The hybrid ran only on its structures, so a level beside a charge of −3 isn't settled here either.", "As the Fermi level rises through the gap, the defect's charge seems to go from +1 to −1, then −3. (+1/−1) lies 1.12 eV above the valence-band top and 0.72 eV below the conduction-band bottom. It takes more than one electron at once (negative U), and there the charge 0 lies 0.47 eV higher. (−1/−3) isn't settled, and came out 1.43 eV above the valence-band top and 0.41 eV below the conduction-band bottom. It takes more than one electron at once (negative U), and there the charge −2 lies 0.24 eV higher.", "Counting from the valence-band top, the study from r²SCAN+rVV10's energies, in the same gap, has (+1/−1) at 0.94 eV; (−1/−3) at 1.33 eV. Not all of that study's levels are settled.", "At a charge of +1, it has 1 Te at 2.04 Å, where O had 1 Te at 1.88 Å, and lies 0.4 Å off the site. At a charge of −1, it has 2 Te at 2.25 to 2.35 Å, where O had 2 Te at 1.88 to 2.49 Å, and lies 1.6 Å off the site. At a charge of −3, it has 1 Te at 2.03 Å, where O had 1 Te at 1.88 Å (of which 1 Te is now 3.05 Å away), and lies 0.6 Å off the site, and one Te atom has moved 1.4 Å away from the defect's site.", "At a charge of +1, −1 and −3 at least one starting structure didn't settle, or rearranged the whole cell, and is left out. Not every starting structure settled in the search for a distortion that traps an electron at a charge of +1, so a lower state at a charge of 0 may have been missed."]}, "run_times": {"this_property": ["Our DFT code, r²SCAN single point, 2 runs (10 atoms): 13 s (40 k-points) and 36 s (162 k-points) on 4 vCPUs (Intel Xeon 6975P-C).", "Our DFT code, r²SCAN single point with band energies, 2 runs (10 atoms, 40 k-points): 20 s (bands at 97 k-points) and 48 s (bands at 155 k-points) on 4 vCPUs.", "Our DFT code, r²SCAN single point with band energies (10 atoms, 40 k-points, bands at 45 k-points): 3 s on one H100 GPU.", "Our DFT code, r²SCAN single point with band energies (10 atoms, 84 k-points, bands at 4 k-points): 9 s on 16 vCPUs (AMD EPYC).", "Our DFT code, HSE06 single point with band energies (10 atoms, 84 k-points, bands at 9 k-points): 4.6 min on 32 vCPUs (AMD EPYC).", "Our DFT code, r²SCAN DFPT Γ-point phonons, permittivity and Born charges with their ground state (10 atoms, 80 k-points, further k-points of its own for the field's response): 97 s on 16 vCPUs (AMD EPYC).", "pydefect, finite-size charge corrections, 35 runs: 2 to 4 s each on 4 vCPUs, summing to 88 s.", "Its runs, timed or not, include those on the perfect crystal, and the semilocal search for the defect's structures."]}}